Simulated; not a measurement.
{"formula": "KZn(CO3)F", "space_group": "P-6c2", "property": "electric field gradients and quadrupole couplings", "method": {"name": "r²SCAN", "program": "dft", "known_error": "In our tests on 74 crystals, 83 quadrupole couplings of various elements lay typically 10% from the measured ones, and within 25% four times in five, though small ones can be far off."}, "notes": ["The gradients are for atoms at rest. Vzz is the tensor's principal value of largest size. A coupling is the size of eQVzz/h, for the isotope's tabulated quadrupole moment Q (Stone, IAEA, INDC(NDS)-0833, 2021).", "The remaining notes are on the crystal's structure and ground state.", "The gap in r²SCAN is typically 20 to 30% too narrow, by our tests."], "values": {"sites": {"K": {"Vzz_1e21_V_per_m2": -1.98, "asymmetry": 0.0, "isotope": "39K", "quadrupole_coupling_size_MHz": 2.89, "highest_NQR_line_MHz": 1.45}, "Zn": {"Vzz_1e21_V_per_m2": 1.9, "asymmetry": 0.0, "Vzz_axis": "along c (towards a neighbouring F)", "isotope": "67Zn", "quadrupole_coupling_size_MHz": 5.61, "highest_NQR_line_MHz": 1.68}, "C": {"Vzz_1e21_V_per_m2": 2.84, "asymmetry": 0.0}, "O": {"Vzz_1e21_V_per_m2": 12.5, "asymmetry": 0.54, "isotope": "17O", "quadrupole_coupling_size_MHz": 7.72, "highest_NQR_line_MHz": 2.2}, "F": {"Vzz_1e21_V_per_m2": 8.44, "asymmetry": 0.0}}}, "structure": {"cell": {"a": 5.003, "c": 8.368}, "sites": [["K", "2a", 0, 0, 0], ["Zn", "2d", "1/3", "2/3", 0.25], ["C", "2f", "2/3", "1/3", 0.25], ["O", "6k", 0.3971, 0.0918, 0.25], ["F", "2c", "1/3", "2/3", 0]], "relaxed_in": "r²SCAN", "starting_structure": "a measured one from the Crystallography Open Database"}, "ground_state": {"method": "r²SCAN", "program": "dft", "energy_above_hull_meV_per_atom": 0, "magnetic_order": "none"}, "run_times": {"this_property": ["r²SCAN single point with electric field gradients (14 atoms, 320 k-points): 14 s on 4 vCPUs (AMD EPYC)."]}}